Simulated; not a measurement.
{"formula": "CoTiF6", "space_group": "R-3", "property": "a calculation that gave no result", "of": {"calculation": "a core-hole calculation", "settings": {"element": "F", "functional": "hse06"}}, "method": {"name": "a core-hole calculation in HSE06, for the crystal as relaxed in r²SCAN+U (U = 2.3 eV on Co and 1.4 eV on Ti)", "program": "dft"}, "notes": ["The remaining notes are on the crystal's structure and ground state.", "In our tests on five chlorides and bromides, the gap in r²SCAN with a U was up to 1.5 eV too narrow. We have tested no fluoride, whose gap may be several eV too narrow.", "r²SCAN+U can choose the wrong magnetic order, or give one to a crystal that really has none."], "structure": {"cell": {"a": 5.193, "c": 13.442}, "sites": [["Co", "3a", 0, 0, 0], ["Ti", "3b", 0, 0, 0.5], ["F", "18f", 0.0161, 0.4011, 0.2472]], "relaxed_in": "r²SCAN+U (U = 2.3 eV on Co and 1.4 eV on Ti)", "starting_structure": "a calculated one, made by putting other elements into a structure from the Materials Project or the Crystallography Open Database and relaxing it with the learned potential PET-OMat"}, "ground_state": {"method": "r²SCAN+U", "program": "dft", "energy_above_hull_meV_per_atom": 0, "magnetic_order": "antiferromagnetic"}, "notes_on_the_results": {"notes": ["The electrons did not reach self-consistency."]}, "run_times": {"this_calculation": ["HSE06 single point (16 atoms, 36 k-points, spin-polarised): 4.2 min on 16 vCPUs (AMD EPYC).", "PBEsol+U DFPT permittivity and Born charges with their ground state (16 atoms, 60 k-points, further k-points of its own for the field's response, spin-polarised): 98 s on 16 vCPUs (AMD EPYC).", "pydefect, image-charge correction: 2 s on 4 vCPUs (AMD EPYC).", "HSE06 ΔSCF core-level binding energy from a ground state and a core-hole run, with its SCF unconverged (64 atoms, 9 k-points, spin-polarised): 20 min on 32 vCPUs (AMD EPYC).", "Together these used 12 vCPU-hours."]}}